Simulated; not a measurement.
{"series": "WOF2* → WF2* + O*, on the clean faces of conductors", "what_changes": "the face", "about": "These values are gathered from the members' own records, and the series may have further members that aren't given here. A pair of members is compared in the methods that have both. The methods disagree on it if two put it in opposite orders, each by more than any stated margin, and it's otherwise too close to tell if one is within that margin. Signs are counted likewise. A percentage is null where the mean size is within the margin. Agreement between methods doesn't show that they're right.", "quantities": [{"quantity": "the reaction's energy, in eV", "methods_and_checks": ["Plane-wave PAW DFT. rev-vdW-DF2 made the structures and vibrations, from starts that learned potentials proposed, and r²SCAN+rVV10, optB88-vdW and RPBE are single points on those structures. optB88-vdW is close kin to rev-vdW-DF2, so their agreement shows little, and RPBE has no dispersion, so it binds large fragments too weakly. A star marks what is adsorbed. Each fragment is alone in its cell on a clean face, where a film that grows is crowded and rough. Energies are electronic, with no zero-point energy unless they say so. Against 9 binding energies of H, O and small molecules on Ru, Rh and Ir, derived from measurements, the mean absolute error was 0.33 eV (29% of the mean size) in rev-vdW-DF2, 0.49 (43%) in r²SCAN+rVV10, 0.33 (29%) in optB88-vdW and 0.29 (25%) in RPBE. In rev-vdW-DF2, all of them were too strong. RPBE's error is mostly that of NH₃ and two alkanes, which it binds too weakly or not at all. In rev-vdW-DF2, 7 differences between them of over 0.2 eV (0.61 on average) were 25% off, and 100% had the right sign. So rev-vdW-DF2 missed our pass mark (0.2 eV and 25%, with differences under 50% off and 85% right in sign). Trends between faces are barely tested. No measured case had a halogen, a precursor or a large ligand, or was on Mo or a compound. In all 26 whole reactions that were checked against tabulated enthalpies (of metal halides, carbonyls and RuO₄), all four methods put the way from the gaseous precursor to the film too far uphill, by a mean 1.6 to 1.9 eV a molecule (47% to 57% of the mean size). Their spread doesn't show this error, and how it's shared among the steps is unknown."], "members": [{"member": "W(110)", "rev-vdW-DF2": -0.64, "r²SCAN+rVV10": -0.76, "optB88-vdW": -0.6, "RPBE": -0.41}, {"member": "tetragonal WSi₂(112)", "note": "O* moves distant atoms of the slab by up to 0.49 Å, so its energy may include a change of the face itself.", "rev-vdW-DF2": -0.23, "r²SCAN+rVV10": -0.23, "optB88-vdW": -0.22, "RPBE": -0.34}], "agreement": {"margin": 0.05, "all methods but RPBE": {"on_each_member's_sign": {"agree": 2, "disagree": 0}, "on_each_pair's_order": {"agree": 1, "disagree": 0}}, "all methods": {"on_each_member's_sign": {"agree": 2, "disagree": 0}, "on_each_pair's_order": {"agree": 1, "disagree": 0}}, "r²SCAN+rVV10 against rev-vdW-DF2": {"on_each_member's_sign": {"agree": 2, "disagree": 0}, "on_each_pair's_order": {"agree": 1, "disagree": 0}, "mean_difference": -0.06, "mean_absolute_difference_as_percent_of_the_mean_size": 13.8, "mean_absolute_difference_in_changes_between_members_as_percent_of_their_mean_size": 29.3}, "optB88-vdW against rev-vdW-DF2": {"on_each_member's_sign": {"agree": 2, "disagree": 0}, "on_each_pair's_order": {"agree": 1, "disagree": 0}, "mean_difference": 0.025, "mean_absolute_difference_as_percent_of_the_mean_size": 5.7, "mean_absolute_difference_in_changes_between_members_as_percent_of_their_mean_size": 7.3}, "RPBE against rev-vdW-DF2": {"on_each_member's_sign": {"agree": 2, "disagree": 0}, "on_each_pair's_order": {"agree": 1, "disagree": 0}, "mean_difference": 0.06, "mean_absolute_difference_as_percent_of_the_mean_size": 39.1, "mean_absolute_difference_in_changes_between_members_as_percent_of_their_mean_size": 82.9}}}, {"quantity": "the barrier, as the rise from the reactants to the highest of them, the top and the products, in eV", "methods_and_checks": ["Plane-wave PAW DFT. rev-vdW-DF2 made the structures and vibrations, from starts that learned potentials proposed, and r²SCAN+rVV10, optB88-vdW and RPBE are single points on those structures. optB88-vdW is close kin to rev-vdW-DF2, so their agreement shows little, and RPBE has no dispersion, so it binds large fragments too weakly. A star marks what is adsorbed. Each fragment is alone in its cell on a clean face, where a film that grows is crowded and rough. Energies are electronic, with no zero-point energy unless they say so. Against 15 barriers of small molecules on Ru, Rh, Ir and NiAl, derived from measurements (three are those of functionals that match molecular beams, one of them RPBE), the mean absolute error was 0.41 eV (46% of the mean size) in rev-vdW-DF2, 0.50 (55%) in r²SCAN+rVV10, 0.35 (39%) in optB88-vdW and 0.16 (18%) in RPBE. On average rev-vdW-DF2 put the 7 from the gas 0.56 eV (77%) too low, the 5 splittings on the surface 0.29 eV (31%) too low and the 3 recombinations 0.28 eV (22%) too high. In rev-vdW-DF2, 29 differences between them of over 0.2 eV (0.87 on average) were 58% off, and 86% had the right sign. So rev-vdW-DF2 missed our pass mark (0.2 eV and 25%, with differences under 50% off and 85% right in sign). RPBE met it. Trends between faces are barely tested. No measured case had a halogen, a precursor or a large ligand, or was on Mo or a silicide. In all 26 whole reactions that were checked against tabulated enthalpies (of metal halides, carbonyls and RuO₄), all four methods put the way from the gaseous precursor to the film too far uphill, by a mean 1.6 to 1.9 eV a molecule (47% to 57% of the mean size). Their spread doesn't show this error, and how it's shared among the steps is unknown."], "members": [{"member": "W(110)", "rev-vdW-DF2": 0.33, "r²SCAN+rVV10": 0.27, "optB88-vdW": 0.35, "RPBE": 0.48}, {"member": "tetragonal WSi₂(112)", "note": "O* moves distant atoms of the slab by up to 0.49 Å, so its energy may include a change of the face itself.", "rev-vdW-DF2": 0.77, "r²SCAN+rVV10": 1.05, "optB88-vdW": 0.63, "RPBE": 0.77}], "agreement": {"margin": 0.05, "all methods but RPBE": {"on_each_member's_sign": {"agree": 2, "disagree": 0}, "on_each_pair's_order": {"agree": 1, "disagree": 0}}, "all methods": {"on_each_member's_sign": {"agree": 2, "disagree": 0}, "on_each_pair's_order": {"agree": 1, "disagree": 0}}, "r²SCAN+rVV10 against rev-vdW-DF2": {"on_each_member's_sign": {"agree": 2, "disagree": 0}, "on_each_pair's_order": {"agree": 1, "disagree": 0}, "mean_difference": 0.11, "mean_absolute_difference_as_percent_of_the_mean_size": 30.9, "mean_absolute_difference_in_changes_between_members_as_percent_of_their_mean_size": 77.3}, "optB88-vdW against rev-vdW-DF2": {"on_each_member's_sign": {"agree": 2, "disagree": 0}, "on_each_pair's_order": {"agree": 1, "disagree": 0}, "mean_difference": -0.06, "mean_absolute_difference_as_percent_of_the_mean_size": 14.5, "mean_absolute_difference_in_changes_between_members_as_percent_of_their_mean_size": 36.4}, "RPBE against rev-vdW-DF2": {"on_each_member's_sign": {"agree": 2, "disagree": 0}, "on_each_pair's_order": {"agree": 1, "disagree": 0}, "mean_difference": 0.075, "mean_absolute_difference_as_percent_of_the_mean_size": 13.6, "mean_absolute_difference_in_changes_between_members_as_percent_of_their_mean_size": 34.1}}}]}